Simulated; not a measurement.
{"formula": "NiPt3", "space_group": "Cmmm", "property": "surface energy and work function", "of": {"face": "(0 0 1)", "termination": "half a plane of NiPt, with 2 Pt at 1.38 Å beneath it as cut"}, "method": {"name": "r²SCAN on a slab", "program": "dft", "known_error": "In our r²SCAN tests on four faces of Fe and Ni, work functions were 0.25 to 1.0 eV too low, and Fe's mean surface energy matched measurement; other magnets' are untested."}, "notes": ["The slab was started in the crystal's magnetic order, and no other was tried at the face.", "The surface stress is rough: in our test on one face of a metal, it went from 0.8 to 1.9 N/m with the mesh and the thickness.", "The moments are sizes, for each element's outermost atoms, however deep those lie. Each is within a sphere whose radius is about 0.4 of its atom's shortest bond, so a change in that bond at the face changes the value by that alone.", "The cut leaves half of one plane on each side, and a face that ends in a whole plane can have very different values.", "The cut breaks 33.4 Pt–Pt (2.73 to 2.75 Å), 19.1 Ni–Pt (2.73 Å) and 4.8 Ni–Ni (2.75 Å) bonds per nm², for the two new faces together.", "The slab is bare and stoichiometric. A learned potential (PET-OMat) chose its cut and starting positions, from which r²SCAN relaxed it. A reconstruction may have been missed, and no other thickness was tried.", "The values leave out spin–orbit coupling.", "The remaining notes are on the crystal's structure and ground state.", "r²SCAN can give a metal moments that are too large, or that the real one lacks, and can choose the wrong order."], "structure": {"cell": {"a": 5.435, "b": 7.715, "c": 2.751}, "sites": [["Ni", "2a", 0, 0, 0], ["Pt", "2b", 0.5, 0, 0], ["Pt", "4f", 0.25, 0.25, 0.5]], "relaxed_in": "r²SCAN", "starting_structure": "a calculated one from the Alexandria database", "slab": {"atoms": 32, "thickness_A": 11.0, "surface_cell": {"a": 5.44, "b": 7.71, "gamma": 90.0}}}, "values": {"surface_energy_J_per_m2": 2.11, "work_function_eV": 5.12, "tensile_surface_stress_averaged_over_directions_N_per_m": 2.6, "outer_atoms_move_out_from_slab_middle_A": {"Ni": -0.34, "Pt": -0.16}, "moment_within_spheres_of_topmost_atoms_μB": {"Ni": 1.12}, "their_moment_within_spheres_in_the_crystal_μB": {"Ni": 1.13}}, "ground_state": {"method": "r²SCAN", "program": "dft", "energy_above_hull_meV_per_atom": 10, "magnetic_order": "ferromagnetic"}, "notes_on_the_results": {"notes": ["Another cut of this face gives 2.18 J/m², as the mean of its two sides.", "The remaining notes are on the crystal's structure and ground state.", "Another structure of this formula, one built by analogy with a form of CoPt₃, in space group R-3m, lies 7 meV per atom below the crystal."]}, "run_times": {"this_property": ["The learned potential PET-OMat, first guess at the structure, which DFT may not use (4 atoms): 8 s on 4 vCPUs (AMD EPYC).", "The learned potential PET-OMat, screening and relaxations of candidate slabs, 4 runs (at most 96 atoms): from 27 s (1 face) to 2.3 min (13 faces) on 16 vCPUs (AMD EPYC), summing to 4.0 min.", "r²SCAN relaxation in a fixed cell, 4 runs (spin-polarised, cell with vacuum): from 46 s (12 atoms, 98 k-points, 4 steps) to 94 s (12 atoms, 112 k-points, 5 steps) on 16 vCPUs (AMD EPYC), summing to 4.3 min.", "r²SCAN single point, 8 runs (spin-polarised): from 23 s (4 atoms, 3,456 k-points) to 99 s (32 atoms, 70 k-points, cell with vacuum) on 16 vCPUs (AMD EPYC), summing to 7.1 min.", "Together these used 4.1 vCPU-hours.", "These runs were for 4 cuts of its faces together."]}}